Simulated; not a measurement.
{"material": "P6₃/mmc CrSb(0001) on Pm-3m PdCu₃(110)", "family": "joints between two conductors", "design": {"substrate": "PdCu3", "film": "CrSb", "fit": 1}, "method": "One abrupt interface between two stoichiometric slabs in vacuum, at 0 K, with the film strained to the substrate. Indices are on the axes of each space group's standard setting. Each crystal was relaxed beforehand in r²SCAN+rVV10 in VASP. The learned potential PET-MAD ranked its faces and endings, and with D3 chose the arrangement, and but for magnetic metals and some other magnets set the film's thinning and inner displacements and each slab's far face, which DFT holds as they are. r²SCAN+rVV10 in our DFT code (PAW, 480 eV, dipole correction) relaxed up to 6 Å on each side of the interface, and the same atoms of each slab alone, for up to three pairs of endings. The values are those of the pair with the highest work of separation less the cost of its two cuts, which is the potential's less what the bare slabs gain in DFT.", "check_against_measurements": {"summary": "The works were compared with published values for 30 pairs. The 6 pairs of solid elements, whose values rest on estimated surface energies, were 0.27 J/m² off (root mean square), but the 24 of a metal on a carbide, nitride or boride, mostly measured as liquid drops and then raised by 28% (the median by which the solid metals' calculated surface energies exceed their liquids' measured surface tensions), were 1.3 J/m² too high on average, and their differences hardly beat predicting none (1.15 against 1.26 J/m²). The work functions of 41 faces, nearly all of elements, were 0.31 eV off, and 0.11 eV too low on average. Works between other compounds, and the distance, are unchecked. About a fifth of the library was added after this comparison: most of its magnets, ordered alloys and semimetals, every crystal of over 24 atoms, and those with Pr, Nd or a noble gas.", "properties": {"work of separation": {"bar": "missed, with an error in a change of 1.18 J/m², against a bar of 0.45 and 1.44 for predicting no change", "least_change_taken_as_resolved": "1.45 J/m²"}, "contact potential": {"bar": "missed, with an error in a change of 0.41 eV, against a bar of 0.30 and 0.82 for predicting no change", "least_change_taken_as_resolved": "0.45 eV"}}}, "warnings": ["r²SCAN often makes a magnetic metal's moments too large, as it may CrSb's.", "Nothing tests how far the two crystals would react in time, or whether this interface could be grown. Other faces, endings or oxygen contents can give very different values."], "substrate": {"formula": "PdCu3", "space_group": "Pm-3m", "lattice_lengths_A": [3.665, 3.665, 3.665], "face": "(110)", "cells_in_the_ending": 1, "outer_planes_before_relaxing": "PdCu, Cu₂ at 1.3 Å, PdCu at 2.6 Å", "on_the_relaxed_bare_face": "each element's outermost atom lies at a depth of 0.0 Å for Pd and 0.1 Å for Cu", "bare_work_function_eV": 4.42}, "film": {"formula": "CrSb", "space_group": "P6_3/mmc", "lattice_lengths_A": [4.161, 4.161, 5.501], "face": "(0001)", "cells_in_the_ending": 1, "outer_planes_before_relaxing": "Cr, Sb at 1.4 Å, Cr at 2.8 Å", "on_the_relaxed_bare_face": "each element's outermost atom lies at a depth of 0.0 Å for Cr and 1.3 Å for Sb", "space_group_note": "The group is that without the spins. The cell was relaxed in a magnetic order of lower symmetry.", "note": "The lattice lengths are the unstrained crystal's, and the bare levels the strained film's.", "bare_work_function_eV": 3.41}, "fit": "5 cells of CrSb(0001) on 4 of PdCu₃(110), with [1-100] along [001], in 76.0 Å² and 130 atoms; the film is strained by +1.7% and −0.3% in the plane and −0.8% along its normal", "values": {"work_of_separation_J_per_m2": 3.23, "shortest_distance_across_A": 2.51, "contact_potential_eV": -1.01}, "standard_errors": {}, "definitions": {"work_of_separation_J_per_m2": "The energy to part the interface into two relaxed slabs, with the film still strained.", "shortest_distance_across_A": "The shortest distance between an atom of the substrate and one of the film.", "contact_potential_eV": "The film's work function less the substrate's, on the bare faces that join."}, "search": ["the learned potential PET-MAD, with D3's dispersion, relaxed 32 placings of 4 pairs of endings, and has a work of separation of 5.07 J/m² for this one", "PdCu₃ ends, before relaxing and in one cell of its face, in PdCu, Cu₂ at 1.3 Å, PdCu at 2.6 Å", "CrSb ends, before relaxing and in one cell of its face, in Cr, Sb at 1.4 Å, Cr at 2.8 Å", "the potential has no spin, and was given V in place of Cr", "in the search, magnetic CrSb kept its bulk's structure throughout"], "other_endings": ["in the same DFT with PdCu₃ ending in Cu₂, PdCu at 1.3 Å, Cu₂ at 2.6 Å, which ranks 0.28 J/m² behind: contact potential −1.23 eV and work of separation 2.96 J/m², with a bare work function of 4.65 eV for PdCu₃ and Cr–Cu nearest across (its joined cell's furthest atom, of Cu, moved 0.27 Å)"], "bonding": "shortest distance across 2.51 Å (Cr–Pd, the film's atom first); contacts within 1.17 times their covalent radii and 0.7 Å of both atoms' shortest: Cr–Pd 13.2 per nm² at 2.51–3.21 Å, Cr–Cu 23.7 per nm² at 2.53–3.17 Å, Sb–Cu 3.9 per nm² at 2.67–2.86 Å, Sb–Pd 5.3 per nm² at 2.71–3.05 Å", "magnetism": ["bulk CrSb is antiferromagnetic, with 3.4 µB on Cr, which came lowest from 6 collinear starts in VASP's r²SCAN before it was relaxed, by 107 meV for each magnetic atom; longer and non-collinear orders weren't tried, and the real crystal's may differ", "in our DFT code's spheres, which differ from VASP's, its magnetic atoms nearest the interface have 3.2 to 3.5 µB on Cr, against 3.9 µB on Cr at the bare face; inside the slab they have 3.2 µB on Cr", "CrSb's cells are counted as magnetic ones, and its slab's moments needn't cancel", "with spins started as in the bulk, the joined cell has 15.5 µB, and its parts 20.1"], "moments_of_the_structures_atoms_bohr_magnetons": [0.0, 0.0, -0.0, 0.0, -0.0, -0.0, 0.0, -0.0, -0.0, -0.0, 0.0, -0.0, -0.01, -0.01, 0.01, 0.01, 0.02, 0.02, 0.1, 0.03, 0.0, 0.0, 0.0, -0.0, -0.0, -0.0, 0.0, -0.0, -0.0, -0.0, 0.0, -0.0, -0.01, -0.01, 0.01, 0.0, 0.01, 0.01, 0.04, 0.07, 0.0, 0.0, 0.0, 0.0, -0.0, 0.0, 0.0, -0.0, -0.0, -0.0, 0.0, 0.0, -0.0, -0.0, 0.01, 0.0, 0.0, -0.0, 0.03, 0.05, 0.0, 0.0, -0.0, 0.0, 0.0, -0.0, 0.0, -0.0, -0.0, -0.0, 0.0, 0.0, -0.0, -0.0, 0.01, 0.01, -0.0, 0.0, 0.1, 0.05, -0.29, 3.18, 0.03, -3.26, -0.02, 3.22, 0.0, -3.15, -0.0, 3.21, -0.28, 3.18, 0.03, -3.26, -0.02, 3.21, 0.01, -3.12, -0.0, 3.46, -0.28, 3.18, 0.03, -3.25, -0.02, 3.22, 0.0, -3.13, -0.02, 3.2, -0.28, 3.18, 0.03, -3.26, -0.02, 3.22, 0.0, -3.15, -0.02, 3.21, -0.28, 3.18, 0.03, -3.25, -0.02, 3.22, 0.0, -3.13, -0.0, 3.2], "structure": {"cell_A": [[-7.33, 0.0, 0.0], [-3.665, -10.367, 0.0], [0.0, 0.0, 38.4]], "symbols": "Cu Cu Pd Cu Cu Cu Pd Cu Cu Cu Pd Cu Cu Cu Pd Cu Cu Cu Pd Cu Cu Cu Pd Cu Cu Cu Pd Cu Cu Cu Pd Cu Cu Cu Pd Cu Cu Cu Pd Cu Cu Cu Pd Cu Cu Cu Pd Cu Cu Cu Pd Cu Cu Cu Pd Cu Cu Cu Pd Cu Cu Cu Pd Cu Cu Cu Pd Cu Cu Cu Pd Cu Cu Cu Pd Cu Cu Cu Pd Cu Sb Cr Sb Cr Sb Cr Sb Cr Sb Cr Sb Cr Sb Cr Sb Cr Sb Cr Sb Cr Sb Cr Sb Cr Sb Cr Sb Cr Sb Cr Sb Cr Sb Cr Sb Cr Sb Cr Sb Cr Sb Cr Sb Cr Sb Cr Sb Cr Sb Cr", "substrate_atoms": 80, "positions_from_the_learned_potential_A": [[-5.5, -1.35, 6.74], [-5.5, -3.83, 6.74], [-7.33, -5.18, 7.84], [-7.33, -2.59, 7.86], [-5.5, -3.89, 9.2], [-5.5, -1.29, 9.2], [-7.33, -2.59, 10.47], [-7.33, -5.18, 10.46], [-5.5, -1.3, 11.74], [-5.5, -3.89, 11.74], [-7.33, -5.18, 13.04], [-7.33, -2.59, 13.04], [-5.5, -3.87, 14.32], [-5.5, -1.31, 14.32], [-7.37, -2.59, 15.65], [-7.32, -5.19, 15.6], [-5.46, -1.39, 16.85], [-5.46, -3.79, 16.86], [-7.14, -5.14, 18.16], [-7.83, -2.59, 18.34], [-1.83, -1.35, 6.74], [-1.83, -3.83, 6.74], [-3.67, -5.18, 7.84], [-3.67, -2.59, 7.86], [-1.83, -3.89, 9.2], [-1.83, -1.29, 9.2], [-3.66, -2.59, 10.47], [-3.66, -5.18, 10.46], [-1.83, -1.3, 11.74], [-1.83, -3.89, 11.74], [-3.67, -5.18, 13.04], [-3.67, -2.59, 13.04], [-1.82, -3.89, 14.28], [-1.82, -1.29, 14.29], [-3.6, -2.59, 15.59], [-3.69, -5.2, 15.62], [-1.84, -1.17, 16.82], [-1.84, -4.01, 16.81], [-3.92, -5.16, 18.26], [-3.3, -2.59, 18.19], [-5.5, -6.54, 6.74], [-5.5, -9.02, 6.74], [-3.67, -0.0, 7.84], [-7.33, -7.78, 7.86], [-5.5, -9.07, 9.2], [-5.5, -6.48, 9.2], [-7.33, -7.78, 10.47], [-3.66, -0.0, 10.46], [-5.5, -6.48, 11.74], [-5.5, -9.07, 11.74], [-7.33, -10.37, 13.04], [-7.33, -7.78, 13.04], [-5.5, -9.08, 14.34], [-5.5, -6.48, 14.28], [-7.34, -7.77, 15.57], [-7.35, -10.35, 15.63], [-5.5, -6.54, 16.78], [-5.51, -9.09, 17.02], [-3.93, -0.02, 18.28], [-7.35, -7.77, 18.12], [-9.17, -6.54, 6.74], [-9.17, -9.02, 6.74], [-0.0, -0.0, 7.84], [-3.67, -7.78, 7.86], [-9.16, -9.07, 9.2], [-9.16, -6.48, 9.2], [-3.66, -7.78, 10.47], [-7.33, -0.0, 10.46], [-9.16, -6.48, 11.74], [-9.16, -9.07, 11.74], [-3.67, -10.37, 13.04], [-3.67, -7.78, 13.04], [-9.16, -9.07, 14.27], [-9.17, -6.46, 14.34], [-3.67, -7.78, 15.58], [-10.98, -10.36, 15.6], [-9.18, -6.47, 17.04], [-9.17, -9.01, 16.79], [-7.13, -0.04, 18.16], [-3.71, -7.79, 18.12], [-3.09, -2.57, 31.66], [-1.87, -0.5, 30.29], [-4.32, -0.5, 28.93], [-1.87, -0.5, 27.56], [-3.09, -2.57, 26.2], [-1.87, -0.5, 24.84], [-4.32, -0.5, 23.47], [-1.87, -0.5, 22.11], [-3.09, -2.57, 20.74], [-1.87, -0.5, 19.38], [-6.76, -4.64, 31.66], [-5.54, -2.57, 30.29], [-7.98, -2.57, 28.93], [-5.54, -2.57, 27.56], [-6.76, -4.64, 26.2], [-5.54, -2.57, 24.84], [-7.98, -2.57, 23.47], [-5.54, -2.57, 22.11], [-6.76, -4.64, 20.74], [-5.54, -2.57, 19.38], [-6.76, -8.79, 31.66], [-5.54, -6.72, 30.29], [-7.98, -6.72, 28.93], [-5.54, -6.72, 27.56], [-6.76, -8.79, 26.2], [-5.54, -6.72, 24.84], [-7.98, -6.72, 23.47], [-5.54, -6.72, 22.11], [-6.76, -8.79, 20.74], [-5.54, -6.72, 19.38], [-3.09, -6.72, 31.66], [-1.87, -4.64, 30.29], [-4.32, -4.64, 28.93], [-1.87, -4.64, 27.56], [-3.09, -6.72, 26.2], [-1.87, -4.64, 24.84], [-4.32, -4.64, 23.47], [-1.87, -4.64, 22.11], [-3.09, -6.72, 20.74], [-1.87, -4.64, 19.38], [-6.76, -0.5, 31.66], [-9.2, -8.79, 30.29], [-4.32, -8.79, 28.93], [-9.2, -8.79, 27.56], [-6.76, -0.5, 26.2], [-9.2, -8.79, 24.84], [-4.32, -8.79, 23.47], [-9.2, -8.79, 22.11], [-6.76, -0.5, 20.74], [-9.2, -8.79, 19.38]], "relaxed_positions_A": [[-5.5, -1.35, 6.74], [-5.5, -3.83, 6.74], [-7.33, -5.18, 7.84], [-7.33, -2.59, 7.86], [-5.5, -3.89, 9.2], [-5.5, -1.29, 9.2], [-7.33, -2.59, 10.47], [-7.33, -5.18, 10.46], [-5.5, -1.3, 11.74], [-5.5, -3.89, 11.74], [-7.33, -5.18, 13.04], [-7.33, -2.59, 13.04], [-5.5, -3.87, 14.31], [-5.5, -1.31, 14.31], [-7.37, -2.59, 15.64], [-7.31, -5.19, 15.61], [-5.47, -1.37, 16.82], [-5.46, -3.81, 16.84], [-7.12, -5.11, 18.19], [-7.82, -2.59, 18.21], [-1.83, -1.35, 6.74], [-1.83, -3.83, 6.74], [-3.67, -5.18, 7.84], [-3.67, -2.59, 7.86], [-1.83, -3.89, 9.2], [-1.83, -1.29, 9.2], [-3.66, -2.59, 10.47], [-3.66, -5.18, 10.46], [-1.83, -1.3, 11.74], [-1.83, -3.89, 11.74], [-3.67, -5.18, 13.04], [-3.67, -2.59, 13.04], [-1.83, -3.89, 14.29], [-1.82, -1.29, 14.3], [-3.61, -2.59, 15.61], [-3.7, -5.2, 15.62], [-1.85, -1.14, 16.82], [-1.85, -4.04, 16.82], [-3.89, -5.17, 18.21], [-3.25, -2.59, 18.21], [-5.5, -6.54, 6.74], [-5.5, -9.02, 6.74], [-3.67, -0.0, 7.84], [-7.33, -7.78, 7.86], [-5.5, -9.07, 9.2], [-5.5, -6.48, 9.2], [-7.33, -7.78, 10.47], [-3.66, -0.0, 10.46], [-5.5, -6.48, 11.74], [-5.5, -9.07, 11.74], [-7.33, -10.37, 13.04], [-7.33, -7.78, 13.04], [-5.5, -9.08, 14.35], [-5.5, -6.49, 14.29], [-7.34, -7.78, 15.6], [-7.36, -10.35, 15.62], [-5.52, -6.54, 16.82], [-5.49, -9.1, 17.02], [-3.91, -0.02, 18.22], [-7.35, -7.77, 18.13], [-9.17, -6.54, 6.74], [-9.17, -9.02, 6.74], [-0.0, -0.0, 7.84], [-3.67, -7.78, 7.86], [-9.16, -9.07, 9.2], [-9.16, -6.48, 9.2], [-3.66, -7.78, 10.47], [-7.33, -0.0, 10.46], [-9.16, -6.48, 11.74], [-9.16, -9.07, 11.74], [-3.67, -10.37, 13.04], [-3.67, -7.78, 13.04], [-9.16, -9.06, 14.29], [-9.17, -6.46, 14.35], [-3.68, -7.77, 15.6], [-10.97, -10.36, 15.61], [-9.16, -6.45, 17.03], [-9.18, -9.0, 16.82], [-7.11, -0.07, 18.2], [-3.7, -7.78, 18.13], [-3.09, -2.57, 31.75], [-1.87, -0.5, 30.39], [-4.31, -0.5, 29.02], [-1.87, -0.5, 27.66], [-3.09, -2.57, 26.29], [-1.87, -0.5, 24.93], [-4.29, -0.5, 23.56], [-1.88, -0.5, 22.19], [-3.18, -2.57, 20.88], [-1.86, -0.63, 19.53], [-6.76, -4.65, 31.75], [-5.54, -2.57, 30.39], [-7.98, -2.57, 29.02], [-5.54, -2.57, 27.66], [-6.76, -4.65, 26.29], [-5.54, -2.57, 24.93], [-7.96, -2.57, 23.56], [-5.55, -2.57, 22.19], [-6.77, -4.62, 20.84], [-5.54, -2.56, 19.34], [-6.76, -8.79, 31.75], [-5.54, -6.72, 30.39], [-7.98, -6.72, 29.02], [-5.54, -6.72, 27.66], [-6.76, -8.79, 26.29], [-5.54, -6.72, 24.93], [-7.94, -6.72, 23.54], [-5.52, -6.73, 22.18], [-6.78, -8.82, 20.71], [-5.54, -6.71, 19.56], [-3.09, -6.72, 31.75], [-1.87, -4.65, 30.39], [-4.31, -4.65, 29.02], [-1.87, -4.65, 27.66], [-3.09, -6.72, 26.29], [-1.87, -4.65, 24.93], [-4.29, -4.65, 23.56], [-1.87, -4.65, 22.19], [-3.11, -6.69, 20.71], [-1.85, -4.52, 19.54], [-6.76, -0.5, 31.75], [-9.2, -8.79, 30.39], [-4.31, -8.79, 29.02], [-9.2, -8.79, 27.66], [-6.76, -0.5, 26.29], [-9.2, -8.79, 24.93], [-4.28, -8.79, 23.54], [-9.18, -8.78, 22.18], [-6.78, -0.52, 20.85], [-9.2, -8.8, 19.55]], "largest_force_eV_per_A": 0.041}, "run_times": ["structure search with the learned potential PET-MAD and D3 (130 atoms): 226 s on 16 vCPUs (AMD EPYC).", "r²SCAN+rVV10 relaxation of a slab in our DFT code, 5 runs (50 to 130 atoms): 102 to 1,983 s each on 16 vCPUs (Intel Xeon).", "r²SCAN+rVV10 single point of a slab in our DFT code, 2 runs (130 atoms): 628 to 989 s each on 60 vCPUs (AMD EPYC, Intel Xeon).", "r²SCAN+rVV10 single point of a slab in our DFT code, 3 runs (50 to 80 atoms): 106 to 221 s each on 16 vCPUs (AMD EPYC, Intel Xeon)."]}